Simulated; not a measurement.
{"formula": "CsSnCl3", "space_group": "Pm-3m", "property": "an insulator's quasiparticle gap, with spin–orbit coupling", "method": {"name": "G₀W₀ with spin–orbit coupling, starting from the crystal as relaxed in r²SCAN+rVV10", "program": "dft", "run_in": "G₀W₀ with spin–orbit coupling", "as_run": ["G₀W₀ from r²SCAN, by the DFT code, on the structure that r²SCAN+rVV10 relaxed in the DFT code, with the screening's full dependence on frequency and without phonons. Each band edge is then moved as spin–orbit coupling moves it in r²SCAN."], "by_quantity": ["band gap, least direct gap: G₀W₀ from r²SCAN, plus r²SCAN's shift by spin–orbit coupling"], "in_general": "One step of many-body perturbation theory corrects the band edges, usually r²SCAN's. With elements beyond Ni, each then moves as spin–orbit coupling moves it in r²SCAN. Excitons and phonons are left out. On 23 heavy-atom crystals it missed measured gaps by 0.2 eV on average and 0.9 at worst, mostly too wide. Beyond those, CsF's was 0.8 too narrow. Copper's filled d levels make gaps about 1 eV too narrow, probably partly because our basis is incomplete. The DFT code calculates the quasiparticle levels, and r²SCAN's with and without the coupling. Our own scripts extrapolate the first in plane waves and k-points, interpolate them onto the crystal's denser bands, and add the coupling's effect.", "caveats": ["No parameter was fitted to measurement, but r²SCAN is G₀W₀'s usual start here because it came nearest to measured gaps in tests, which may have included this crystal."]}, "notes": ["G₀W₀ from r²SCAN, by the DFT code, on the structure that r²SCAN+rVV10 relaxed in the DFT code, with the screening's full dependence on frequency and without phonons. Each band edge is then moved as spin–orbit coupling moves it in r²SCAN."], "caution": "Some of these results are doubtful; see the notes after them.", "values": {"band_gap_by_G₀W₀_plus_r²SCAN's_shift_by_spin–orbit_coupling_in_eV": 1.52, "least_direct_gap_by_G₀W₀_plus_r²SCAN's_shift_by_spin–orbit_coupling_in_eV": 1.52, "excess_of_the_least_direct_gap_over_the_band_gap_by_G₀W₀_plus_r²SCAN's_shift_by_spin–orbit_coupling_in_eV": 0}, "structure": {"cell": {"a": 5.521}, "sites": [["Cs", "1a", 0, 0, 0], ["Sn", "1b", 0.5, 0.5, 0.5], ["Cl", "3c", 0, 0.5, 0.5]], "relaxed_in": "r²SCAN+rVV10", "starting_structure": "a calculated one from the Materials Project"}, "notes_on_the_results": {"notes": ["Band gap in G₀W₀, with spin–orbit coupling: 1.52 eV, direct, at R. Without the coupling the band gap is 1.87 eV. The steps and the error that follow are of that gap.", "In r²SCAN without rVV10, G₀W₀'s two edge states lie 0.84 eV apart. With bare exact exchange in place of r²SCAN's exchange and correlation they would lie 5.0 eV apart, so screening takes back 3.1 eV. The quasiparticles' weights Z are 0.76 at the top and 0.78 at the bottom.", "Convergence: 256 k-points, with the screening and the empty bands cut off at 100 eV, give an unconverged 1.51 eV. Extrapolating the mesh, from 128 and 256 points, changes that by +0.05 eV. Extrapolating the basis, by runs with harder PAW files and cutoffs of up to 400 eV on a coarser mesh, and by a remainder that is fitted to higher cutoffs in small cells, changes it by +0.32 eV. The numerical error is about ±0.07 eV, mostly from the basis.", "G₀W₀ more than doubles r²SCAN's gap, so it depends more than usual on that start. In our tests on 14 such crystals, a start from HSE06 gave 0.1 to 1.3 eV more, with a median of 0.45."], "on_the_method": {"caveats": ["The numerical error is about ±0.07 eV, mostly from the basis.", "G₀W₀ more than doubles r²SCAN's gap, so it depends more than usual on that start. In our tests on 14 such crystals, a start from HSE06 gave 0.1 to 1.3 eV more, with a median of 0.45."], "uncertainty_of_the_calculation": {"band gap": "0.07 eV"}}}, "run_times": {"this_calculation": ["G₀W₀@r²SCAN quasiparticle energies with their ground state, 6 runs (5 atoms): from 9 s (2 k-points, 404 bands, 100 eV screening cutoff) to 41 s (2 k-points, 1,628 bands, 260 eV screening cutoff) on 4 vCPUs (Intel Xeon), summing to 2.6 min.", "G₀W₀@r²SCAN quasiparticle energies with their ground state, 2 runs (5 atoms): 25 s (2 k-points, 3,083 bands, 400 eV screening cutoff) and 25 s (256 k-points, 404 bands, 100 eV screening cutoff) on 16 vCPUs.", "r²SCAN+rVV10 single point with band energies, 2 runs (5 atoms, 128 k-points): 8 s (bands at 16 k-points) and 8 s (bands at 9 k-points) on 4 vCPUs (Intel Xeon).", "r²SCAN single point, 2 runs (5 atoms): 5 s (256 k-points) and 6 s (54 k-points) on 4 vCPUs (AMD EPYC).", "r²SCAN single point with band energies, 2 runs (5 atoms, 128 k-points): 6 s (bands at 48 k-points) and 6 s (bands at 2 k-points) on 4 vCPUs (AMD EPYC).", "r²SCAN+SOC single point with band energies (5 atoms, 5×5×5 k-mesh, with a search for the band edges over many further k-points): 10 s on 16 vCPUs (Intel Xeon).", "Together these used 29 vCPU-minutes."]}}